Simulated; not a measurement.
{"formula": "V2AlC", "space_group": "P6_3/mmc", "property": "dilute substitutional solute", "of": {"solute": "N", "on_the_site_of": "C"}, "method": {"name": "r²SCAN supercell, relaxed in a fixed cell and corrected for its strain", "program": "dft", "known_error": "In pure non-magnetic metals, plain r²SCAN missed 22 measured heats of solution by 0.13 eV on average and up to 0.5, 32 changes of volume by 0.6 Å³ and up to 3.8, with transition metals' the worst, and 18 bindings with a vacancy by 0.07 eV and up to 0.2, and all three heats at saturation were 0.3 to 0.7 eV too high; no compound was checked."}, "notes": ["One atom of N took the place of one of C in a supercell of 96 atoms that repeats every 10.0 Å, and the atoms were relaxed in the fixed cell.", "No site between the atoms was calculated. Each relaxation kept its starting symmetry, so a lower form with less would have been missed. Zero-point motion and the entropy of vibrations are left out."], "values": {"replaces": "C", "heat_of_solution_from_its_element_eV": -2.82, "chemical_potential_of_the_replaced_atom_for_that_heat_from_its_element_eV": -1.49, "heat_of_solution_at_saturation_eV": 0.02, "change_of_volume_Å3_per_solute_atom": -1.6}, "structure": {"cell": {"a": 2.885, "c": 13.116}, "sites": [["V", "4f", "1/3", "2/3", 0.5856], ["Al", "2c", "1/3", "2/3", 0.25], ["C", "2a", 0, 0, 0]], "relaxed_in": "r²SCAN", "starting_structure": "a calculated one from the Materials Project"}, "ground_state": {"method": "r²SCAN", "program": "dft", "energy_above_hull_meV_per_atom": 0, "magnetic_order": "none"}, "notes_on_the_results": {"notes": ["Its heat of solution on C is −2.82 eV, counted from N₂ molecules, so dissolving it gives off heat. That is for the growth of the host that favours the solute most, with a chemical potential, counted from the element at 0 K, of −1.49 eV for C, in equilibrium with solid V₃Al from our own calculations and solid VAl from the Materials Project. At saturation the heat on C is 0.02 eV, with chemical potentials, counted from the elements at 0 K, of −2.83 eV for N and −1.48 eV for C, in equilibrium with solid AlN from the Materials Project, solid V₃Al from our own calculations and solid V₂N from the Materials Project. That heat depends on how stable solid V₃Al really is, for which only a predicted structure was used. With little or no cost even then, it may dissolve far beyond the dilute limit, or form a compound that isn't listed. The other elements' sites weren't calculated, and may be cheaper.", "Relaxing moves the nearest atoms: 6 V by 0.01 Å inwards on average. By the cell's stress and the host's bulk modulus, each atom of N would shrink the crystal by 1.6 Å³, or 13% of a mean atom's volume. No moment was put on the solute."]}, "run_times": {"this_property": ["Choice of a supercell: 2 s on 16 vCPUs (Intel Xeon).", "r²SCAN single point, 3 runs (8 atoms, 2,160 k-points): 7 to 13 s each on 4 vCPUs, summing to 32 s.", "r²SCAN single point (96 atoms, 18 k-points, spin-polarised): 46 s on 16 vCPUs (AMD EPYC).", "r²SCAN single point (96 atoms, 180 k-points): 5 s on one H100 GPU.", "r²SCAN relaxation in a fixed cell (96 atoms, 18 k-points, 5 steps): 94 s on 4 vCPUs (AMD EPYC).", "r²SCAN relaxation in a fixed cell (96 atoms, 18 k-points, 5 steps): 4 s on one H100 GPU.", "Together these used 21 vCPU-minutes and 8 s of an H100.", "Its runs, timed or not, include those on the perfect crystal, but not any shared ones behind its elements' energies and its competing phases."]}}